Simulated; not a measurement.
{"formula": "CoNi5Rh2", "space_group": "I4/mmm", "property": "relaxed structure and formation energy", "method": {"name": "r²SCAN", "program": "dft", "known_error": "On magnetic metals in our tests, it missed measured formation enthalpies by 0.08 eV per atom and volumes by 2% on average. Its competing phases and elements may have used any of our builds. Put on one zero, their energies agreed within 0.13 meV per atom in nine of ten, but about one magnetic run in fifty ended in another state."}, "notes": ["A learned potential took the relaxation's first steps, and DFT finished it. No distortion of lower symmetry was looked for, except any that an order of spins or orbitals brings, so the crystal may be unstable against one.", "The hull is built from a list of measured and predicted phases of these elements, in the same method. Most of those were relaxed by a learned potential and then loosely by DFT, which in a few left the potential's cell as it was.", "In our tests the cohesive energies of 22 transition metals missed by 0.4 eV per atom on average, and a compound carries its elements' errors in proportion.", "The states at the Fermi level are averaged over about 0.1 eV.", "A label such as Ni1 counts that element's sites, in the structure's order.", "The formation energy is relative to ferromagnetic fcc Co (lower in r²SCAN than its usual form), ferromagnetic fcc Ni and fcc Rh.", "Our list of phases has no other structure of this formula, so none was compared.", "r²SCAN puts the magnetic metals Cr, Fe and Co too low in energy beside many of their compounds, so one that has been made can seem unstable, most of all where that element is among its competing phases. In our tests, the formation energies of CoSb, Co₂P, Zr₂Co, HfCo₂, FeGe, FeSi and Cr₃Si lay about 0.1 to 0.2 eV per atom above measured ones, but those of Pt's alloys with Cr or Fe (CrPt₃, FePt, FePt₃ and Fe₃Pt) lay about as far below.", "The calculation leaves out spin–orbit coupling, which is strong on Rh, and can change or remove the moments, and with them the order and any gap.", "r²SCAN can give a metal moments that are too large, or that the real one lacks, and can choose the wrong order."], "structure": {"cell": {"a": 3.651, "c": 13.878}, "sites": [["Co", "2a", 0, 0, 0], ["Ni", "2b", 0, 0, 0.5], ["Ni", "8g", 0, 0.5, 0.1178], ["Rh", "4e", 0, 0, 0.2501]], "relaxed_in": "r²SCAN", "before_relaxation": {"source": "a calculated one from the Alexandria database", "space_group": "I4/mmm", "cell": {"a": 3.657, "c": 14.264}, "sites": [["Co", "2a", 0, 0, 0], ["Ni", "2b", 0, 0, 0.5], ["Ni", "8g", 0, 0.5, 0.1183], ["Rh", "4e", 0, 0, 0.2519]]}}, "values": {"formation_energy_eV_per_atom": 0.028, "energy_above_hull_meV_per_atom": 36, "cohesive_energy_eV_per_atom": 4.83, "band_gap_eV": 0.0, "states_at_fermi_level_per_eV_per_atom": 0.98, "unenhanced_sommerfeld_coefficient_mJ_per_K2_per_mol_of_atoms": 2.32, "density_g_per_cm3": 10.02, "volume_Å3_per_atom": 11.56, "magnetic_order": "ferromagnetic", "kind_of_order_is_decided_in_this_method": true, "net_moment_μB_per_formula_unit": 7.72, "dimensions_of_bonding": 3, "is_polar": false, "nearest_neighbours_Å": {"Co–Ni": 2.45, "Ni–Ni": 2.45, "Rh–Rh": 2.58}, "neighbours": {"Co": "12 Ni (8 at 2.45 and 4 at 2.58 Å) [cuboctahedron]", "Ni1": "8 Ni at 2.45 Å and 4 Co at 2.58 Å [cuboctahedron]", "Ni2": "2 Co at 2.45 Å, 6 Ni (2 at 2.45 and 4 at 2.58 Å) and 4 Rh at 2.59 Å [cuboctahedron]", "Rh": "4 Rh at 2.58 Å and 8 Ni at 2.59 Å [cuboctahedron]"}, "shortest_distances_of_other_pairs_Å": {"Co–Rh": 3.47, "Co–Co": 3.65}, "lowest_mixture_of_other_formulas": [{"formula": "Ni4Rh", "space_group": "I4/m", "share_of_atoms": 0.734, "formation_energy_eV_per_atom": -0.002, "structure_is_from": "Alexandria"}, {"formula": "Co7Rh6", "space_group": "R-3m", "share_of_atoms": 0.223, "formation_energy_eV_per_atom": -0.029, "structure_is_from": "our own calculations"}, {"formula": "CoNi8", "space_group": "I4/mmm", "share_of_atoms": 0.042, "formation_energy_eV_per_atom": -0.007, "structure_is_from": "Alexandria"}], "energy_above_that_mixture_meV_per_atom": 36}, "run_times": {"relaxation_and_ground_state": ["The learned potential PET-OMat, first guess at the structure, which DFT may not use (8 atoms): 10 s on 4 vCPUs (Intel Xeon).", "r²SCAN single point, 20 runs: from 10 s (8 atoms, 512 k-points, light settings) to 58 s (16 atoms, 256 k-points, spin-polarised, light settings) on 4 vCPUs, summing to 8.8 min.", "r²SCAN single point, 18 runs (16 atoms, spin-polarised): from 17 s to 62 s (both of those: 256 k-points, light settings) on 16 vCPUs (Intel Xeon), summing to 9.1 min.", "r²SCAN relaxation, 4 runs (spin-polarised): from 10 s (8 atoms, 400 k-points, 5 steps) to 43 s (16 atoms, 200 k-points, 7 steps) on 16 vCPUs (Intel Xeon), summing to 1.8 min.", "r²SCAN single point (8 atoms, 512 k-points, spin-polarised, light settings): 8.6 min on 4 vCPUs (Intel Xeon).", "r²SCAN single point with band energies (8 atoms, 1,125 k-points, bands at 223 k-points, spin-polarised): 31 s on 16 vCPUs (Intel Xeon).", "Together these used 4.2 vCPU-hours."]}}